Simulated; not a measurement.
{"formula": "CuCdAlTe3", "space_group": "Cm", "property": "point defect", "of": {"defect": "N on Te's site", "site": ["Te", "2a", 0.1513, 0, 0.8802]}, "method": {"name": "DD-RSH-CAM supercell at one k-point, with the atoms held where r²SCAN+rVV10 left them after a search in PBEsol, and corrected for its size", "program": "VASP 6.6.1, with our DFT code for the band gap and the permittivities, and pydefect 0.10.1 for the correction", "known_error": "Four deep acceptors' levels were 0.4 to 1.2 eV deeper than measured."}, "notes": ["Only the nearest neighbours are listed, so longer bonds may be left out.", "A shallow level's depth isn't the hybrid's own, since the model takes its mass and permittivity from the study in r²SCAN.", "The remaining notes are on the crystal's structure and ground state.", "r²SCAN+rVV10 puts Cu's and Ag's filled d levels too high, so such a compound's gap is typically 0.6 to 1.1 eV too narrow, and can close."], "caution": "Some of these results are doubtful; see the notes after them.", "structure": {"cell": {"a": 14.451, "b": 4.342, "c": 6.21, "beta": 115.33}, "sites": [["Cu", "2a", 0, 0, 0], ["Cd", "2a", 0.3326, 0, 0.3168], ["Al", "2a", 0.6598, 0, 0.6341], ["Te", "2a", 0.1513, 0, 0.8802], ["Te", "2a", 0.5046, 0, 0.2199], ["Te", "2a", 0.8347, 0, 0.606]], "relaxed_in": "r²SCAN+rVV10", "starting_structure": "a calculated one, made by putting other elements into a structure from the Materials Project or the Crystallography Open Database and relaxing it with the learned potential PET-OMat"}, "values": {"host_band_gap_eV": 1.89, "stable_charges": [0, -1], "transition_levels": [{"charges": "0/-1", "above_valence_band_eV": 0.04, "below_conduction_band_eV": 1.84, "kind": "shallow acceptor"}]}, "ground_state": {"method": "r²SCAN+rVV10", "program": "our DFT code", "energy_above_hull_meV_per_atom": 16, "magnetic_order": "none"}, "repeats": [{"of": "the study of a defect in DD-RSH-CAM", "report": ["Our DFT code repeated one DD-RSH-CAM run for each charge that counts, on the structure that was picked from VASP's runs, with its own PAW files. Counting from the valence-band top, it has (0/−1) shallow, about 0.043 eV from the valence-band top by a hydrogen-like model (shallow, about 0.043 eV from the valence-band top by a hydrogen-like model). VASP's values are in brackets. Any hydrogen-like estimate comes from our DFT code's own mass. The gap, the step from the supercell's k-point to the true valence-band top and the permittivity weren't repeated. Our DFT code's orbitals weren't examined, so VASP's runs decide which states count. A shallow level is a hydrogen-like estimate, and the search for a deeper state wasn't repeated.", "VASP finds no donor level, and the states that our DFT code repeated give none.", "The repeat doesn't remove any doubt that the notes give."], "run_times": {"this_calculation": ["Our DFT code, DD-RSH-CAM single point, 2 runs (48 atoms, 1 k-point): 6.8 min (charged cell) and 6.8 min on 16 vCPUs (AMD EPYC).", "pydefect, finite-size charge corrections: 2 s on 4 vCPUs (Intel Xeon).", "Our DFT code, r²SCAN+rVV10 single point with band energies (6 atoms, 135 k-points, bands at 26 k-points): 19 s on 4 vCPUs (AMD EPYC).", "Together these used 3.7 vCPU-hours."]}}], "notes_on_the_results": {"notes": ["Charges from +1 to −1 were calculated, in a supercell of 48 atoms whose images lie 10.7 Å apart. There, at one mean-value k-point, away from Γ, VASP relaxed twelve defect structures with PBEsol, and then, with r²SCAN+rVV10, the best at each charge that the defect held. A relaxation stops, often at its first step in the second functional, once it is predicted to gain under 4 meV more in the first or 8 meV in the second, and that gain is counted. One that runs out of steps may have up to 50 meV left. The size correction (after Kumagai and Oba) uses a static permittivity of 10.5 to 10.7 by axis. Of three sites it is on the one that is lowest at a charge of −1, by 0.43 and 0.56 eV in PBEsol. Its other charges were started only there, and on another site its levels may differ.", "VASP then ran DD-RSH-CAM on two of the defect's structures and on the perfect cell, with the atoms held. Those are the states that were stable in r²SCAN or might become so, and the hybrid hasn't tested any other charge. The valence-band top is the perfect cell's highest level, moved by r²SCAN's step from its k-point to the true top, and the gap of 1.9 eV is DD-RSH-CAM's by our DFT code. These values leave out spin–orbit coupling, which narrows the ground state's gap by 0.10 eV. DD-RSH-CAM's share of exact exchange falls from 100% at short range to 12% at long range, which is the inverse of the crystal's electronic permittivity, and is half way between at 0.4 Å. In our tests DD-RSH-CAM gives Cu₂O its measured gap, but makes those of CuCl, CuBr and CuI 0.5 to 0.8 eV too wide.", "As the Fermi level rises through the gap, the defect's charge goes from 0 to −1. (0/−1) is shallow: no deeper state of its hole was found, and a hydrogen-like model with a calculated band mass of 0.36 free-electron masses binds it by roughly 0.043 eV. No positive state was found to be stable in the gap.", "Counting from the valence-band top, the study from r²SCAN+rVV10's energies, in HSE06's gap of 1.5 eV, has (0/−1) shallow, about 0.043 eV from the valence-band top by a hydrogen-like model.", "At a charge of −1, it has 2 Al at 1.88 Å, 1 Cu at 1.99 Å and 1 Cd at 2.31 Å, where Te had 1 Cu at 2.59 Å, 2 Al at 2.69 Å and 1 Cd at 2.85 Å, and lies 0.3 Å off the site, and one Cu atom has moved 0.9 Å towards the defect's site.", "In DD-RSH-CAM some of the charge is in a band at a charge of 0, so that state is left out.", "These further numbers aren't settled. A state at a charge of 0 isn't counted, since some of the charge is in a band. If it is counted, then by DD-RSH-CAM's own states, at 0 and −1, (0/−1) lies 0.03 eV inside the valence band. The energy of so spread a hole depends on the cell. At its one k-point, the perfect crystal's highest filled level lies 0.46 eV below the valence-band top, and the hole gains up to 0.20 eV by exchange with itself."]}, "run_times": {"this_property": ["Our DFT code, r²SCAN DFPT permittivity and Born charges with their ground state (6 atoms, 135 k-points, further k-points of its own for the field's response): 32 s on 16 vCPUs (AMD EPYC).", "Our DFT code, RPA@r²SCAN dielectric matrix at one q-point with its ground state (6 atoms, 4 k-points, 735 empty bands, 150 eV screening cutoff): 12 s on 16 vCPUs (AMD EPYC).", "Our DFT code, DD-RSH-CAM single point (6 atoms, 72 k-points): 71 s on 16 vCPUs (AMD EPYC).", "Our DFT code, DD-RSH-CAM's screened stand-in single point with band energies (6 atoms, 72 k-points, bands at 2 k-points): 2.0 min on 16 vCPUs (AMD EPYC).", "Our DFT code, r²SCAN single point, 2 runs (6 atoms): 11 s (48 k-points) and 22 s (243 k-points) on 4 vCPUs (AMD EPYC).", "Our DFT code, r²SCAN single point with band energies, 3 runs (6 atoms): from 10 s (48 k-points, bands at 5 k-points) to 23 s (48 k-points, bands at 110 k-points) on 4 vCPUs (AMD EPYC), summing to 46 s.", "Our DFT code, HSE06 single point with band energies (6 atoms, 72 k-points, bands at 1 k-point): 59 s on 16 vCPUs (AMD EPYC).", "Our DFT code, r²SCAN DFPT Γ-point phonons, permittivity and Born charges with their ground state (6 atoms, 135 k-points, further k-points of its own for the field's response): 52 s on 16 vCPUs (AMD EPYC).", "pydefect, finite-size charge corrections, 16 runs: 2 to 3 s each on 4 vCPUs, summing to 36 s.", "Its runs, timed or not, include those on the perfect crystal, and the semilocal search for the defect's structures."]}}